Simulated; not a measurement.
{"formula": "Na4HgP2", "space_group": "R-3m", "property": "point defect", "of": {"defect": "La on Hg's site"}, "method": {"name": "DD-RSH-CAM supercell at one k-point, with the atoms held where r²SCAN+rVV10 left them after a search in PBEsol, and corrected for its size", "program": "VASP 6.6.1, with our DFT code for the band gap and the permittivities, our DFT code for the step to the valence-band top, and pydefect 0.10.1 for the correction", "known_error": "Seventeen donors' levels were 0.19 eV from measured ones on average, but the six deeper than 0.1 eV were 0.4 off and the worst 1.7. Any check of this hybrid's levels against measurement, here or in the notes, used r²SCAN's step from the supercell's highest filled level to the valence-band top. None was repeated with the hybrid's own step, which is used here. That step is calculated in our DFT code, and is taken to be the same in VASP."}, "notes": ["Charges from +1 to −1 were calculated, in a supercell of 56 atoms whose images lie 9.9 Å apart. There, at one mean-value k-point, away from Γ, VASP relaxed eleven defect structures with PBEsol, and then, with r²SCAN+rVV10, the best at each charge that the defect held. A relaxation stops, often at its first step in the second functional, once it is predicted to gain under 4 meV more in the first or 8 meV in the second, and that gain is counted. One that runs out of steps may have up to 50 meV left. The size correction (after Kumagai and Oba) uses a static permittivity of 6.9 to 11.9 by axis.", "Where La has a partly filled d or f shell, its levels are less sure, since its structures and spins come from semilocal functionals, and a hybrid too can misplace such a shell.", "The remaining notes are on the crystal's structure and ground state.", "Without spin–orbit coupling, a narrow gap in r²SCAN+rVV10 of a compound of Sb, Te, Hg or Tl can be too wide as well as too narrow."], "caution": "Some of these results are doubtful; see the notes after them.", "structure": {"cell": {"a": 4.949, "c": 25.442}, "sites": [["Na", "6c", 0, 0, 0.2066], ["Na", "6c", 0, 0, 0.4019], ["Hg", "3a", 0, 0, 0], ["P", "6c", 0, 0, 0.0937]], "relaxed_in": "r²SCAN+rVV10", "starting_structure": "a measured one from the Crystallography Open Database"}, "values": {"host_band_gap_eV": 2.11, "stable_charges": [1, 0, -1], "further_charges_may_be_stable": true, "transition_levels": [{"charges": "+1/0", "above_valence_band_eV": 1.62, "below_conduction_band_eV": 0.49}, {"charges": "0/-1", "above_valence_band_eV": 1.73, "below_conduction_band_eV": 0.38}]}, "ground_state": {"method": "r²SCAN+rVV10", "program": "our DFT code", "energy_above_hull_meV_per_atom": 0, "magnetic_order": "none"}, "notes_on_the_results": {"notes": ["VASP then ran DD-RSH-CAM on four of the defect's structures and on the perfect cell, with the atoms held. Those are the states that were stable in r²SCAN or might become so, with any other spin that lay lowest in PBEsol but that neither of the two could hold, and the hybrid hasn't tested any other charge. The valence-band top is the perfect cell's highest level, moved by DD-RSH-CAM's own step from its k-point to the true top, and the gap of 2.1 eV is DD-RSH-CAM's by our DFT code. These values leave out spin–orbit coupling, which narrows the ground state's gap by 0.06 eV. The step from the perfect cell's highest filled level to the valence-band top is 0.18 eV, by two DD-RSH-CAM runs in our DFT code on r²SCAN+rVV10's structures: the perfect supercell at its one k-point, and the crystal's own cell on a k-mesh. Having only one k-point shifts that level, usually downwards through the exact exchange, and counting the step from it cancels that error. DD-RSH-CAM's share of exact exchange falls from 100% at short range to 19% at long range, which is the inverse of the crystal's electronic permittivity, and is half way between at 0.5 Å.", "As the Fermi level rises through the gap, the defect's charge goes from +1 to 0, then −1. (+1/0) lies 1.62 eV above the valence-band top and 0.49 eV below the conduction-band bottom. (0/−1) lies 1.73 eV above the valence-band top and 0.38 eV below the conduction-band bottom.", "Counting from the valence-band top, the study from r²SCAN+rVV10's energies, in HSE06's gap of 1.6 eV, has (+1/0) at 1.05 eV. That puts (+1/0) 0.53 eV below HSE06's conduction-band bottom. That study's energy at a charge of 0 isn't plain r²SCAN's, whose self-interaction tends to spread a carrier. The trapped electron's energy is taken from its orbital, as calculated in the same structure without that carrier. Not all of that study's levels are settled.", "At a charge of +1, it has 4 P at 2.75 to 3.21 Å, where Hg had 2 P at 2.38 Å, and lies 2.0 Å off the site, and one Na atom has moved 2.4 Å away from the defect's site. At a charge of 0, with one unpaired electron and 63% of the atoms' spin on one Hg and two P, it has 4 P at 2.76 to 3.10 Å, where Hg had 2 P at 2.38 Å, and lies 2.1 Å off the site, and one Na atom has moved 2.4 Å off its site. At a charge of −1, it has 4 P at 2.90 to 3.15 Å and 1 Na at 3.36 Å, where Hg had 2 P at 2.38 Å and 1 Na at 3.35 Å, and lies 2.4 Å off the site, and 2 Na atoms have moved 1.8 to 2.3 Å off their sites.", "With self-interaction taken out, the study in r²SCAN traps an electron 0.53 eV from the conduction-band bottom, at a charge of 0. Methods can differ by half an eV or more on such a carrier, even on one structure.", "At a charge of +1, 0 and −1 it has moved so far that it is really an interstitial beside a vacancy. Only the nearest neighbours are listed, so longer bonds may be left out.", "No starting structure put a second electron into the first one's distortion, so a state with two may lie lower than any here, which would deepen its level or add one.", "The charge 0 is stable by only 0.05 eV, which is within this method's error, so it may not be stable at all."]}, "run_times": {"this_property": ["Our DFT code, r²SCAN DFPT permittivity and Born charges with their ground state (7 atoms, 196 k-points, further k-points of its own for the field's response): 16 s on 16 vCPUs (AMD EPYC).", "Our DFT code, RPA@r²SCAN dielectric matrix at one q-point with its ground state (7 atoms, 4 k-points, 751 empty bands, 150 eV screening cutoff): 17 s on 16 vCPUs (Intel Xeon).", "Our DFT code, DD-RSH-CAM single point (7 atoms, 108 k-points): 37 s on 16 vCPUs (Intel Xeon).", "Our DFT code, DD-RSH-CAM's screened stand-in single point with band energies (7 atoms, 108 k-points, bands at 3 k-points): 26 s on 16 vCPUs (AMD EPYC).", "Our DFT code, r²SCAN single point, 2 runs (7 atoms): 5 s (50 k-points) and 8 s (256 k-points) on 4 vCPUs (AMD EPYC).", "Our DFT code, r²SCAN single point with band energies, 4 runs (7 atoms, 50 k-points): from 6 s (bands at 19 k-points) to 8 s (bands at 56 k-points) on 4 vCPUs (AMD EPYC), summing to 28 s.", "Our DFT code, HSE06 single point with band energies (7 atoms, 108 k-points, bands at 3 k-points): 36 s on 16 vCPUs (Intel Xeon).", "Our DFT code, r²SCAN single point with band energies (7 atoms, 108 k-points, bands at 4 k-points): 7 s on 4 vCPUs (Intel Xeon).", "Our DFT code, r²SCAN DFPT Γ-point phonons, permittivity and Born charges with their ground state (7 atoms, 108 k-points, further k-points of its own for the field's response): 50 s on 16 vCPUs (Intel Xeon).", "pydefect, finite-size charge corrections, 18 runs: 2 to 6 s each on 4 vCPUs, summing to 50 s.", "Our DFT code, DD-RSH-CAM single point of the perfect supercell for the step to the valence-band top (56 atoms, 1 k-point): 11 s on 16 vCPUs (Intel Xeon).", "Our DFT code, DD-RSH-CAM single point with band edges for the step to the valence-band top (7 atoms, 108 k-points): 21 s on 16 vCPUs (Intel Xeon).", "Its runs, timed or not, include those on the perfect crystal, and the semilocal search for the defect's structures."]}}